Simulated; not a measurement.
{"formula": "NaB15", "space_group": "Imma", "property": "relaxed structure and ground state", "method": {"name": "r²SCANh", "program": "dft", "in_general": "The crystal is relaxed with density functional theory in a plane-wave PAW code, using r²SCANh, a hybrid of r²SCAN with a tenth of exact exchange, with spin. DFT starts from a learned potential's guess (PET-MAD or PET-OMat) where that lies near the starting structure, and from the starting structure too where the guess goes far. A few collinear magnetic orders are tried wherever a moment survives, and the relaxation keeps the starting symmetry unless such an order lowers it. All this is at 0 K, for perfectly ordered crystals, without zero-point energy, spin–orbit coupling, a Hubbard U or long-range dispersion forces. Here r²SCAN relaxes each crystal first and searches its magnetic orders. r²SCANh then relaxes it again on a coarser k-mesh, and its energy is corrected to the usual mesh by the change that r²SCAN shows between the two. That leaves an error of about 2 meV per atom in an insulator, and up to 20 in a metal. Where both functionals give a crystal no moments and a gap of over 0.15 eV, and r²SCAN shows that the coarser mesh displaces its structure, that is corrected in the same way."}, "values": {"volume_Å3_per_atom": 7.86, "density_g_per_cm3": 2.45, "formation_energy_eV_per_atom": -0.073, "band_gap_eV": 0.41, "least_direct_gap_eV": 0.41, "magnetic_order": "none"}, "structure": {"cell": {"a": 5.831, "b": 10.249, "c": 8.413}, "sites": [["Na", "4e", 0, 0.25, 0.162], ["B", "4e", 0, 0.25, 0.7558], ["B", "8h", 0, 0.1024, 0.6512], ["B", "8h", 0, 0.1451, 0.8965], ["B", "8h", 0, 0.1648, 0.4523], ["B", "16j", 0.1604, 0.047, 0.3344], ["B", "16j", 0.2471, 0.0815, 0.5357]], "relaxed_in": "r²SCANh", "starting_structure": "a calculated one from the Materials Project", "before_relaxation": {"space_group": "Imma", "cell": {"a": 5.837, "b": 10.263, "c": 8.427}, "sites": [["Na", "4e", 0, 0.25, 0.1617], ["B", "4e", 0, 0.25, 0.7557], ["B", "8h", 0, 0.1026, 0.6514], ["B", "8h", 0, 0.1452, 0.8965], ["B", "8h", 0, 0.1648, 0.4522], ["B", "16j", 0.1605, 0.0471, 0.3343], ["B", "16j", 0.2473, 0.0815, 0.5357]]}}, "notes_on_the_results": {"notes": ["Relaxed NaB₁₅: space group Imma, 32 atoms in the primitive cell, 7.86 Å³ per atom, 2.45 g/cm³", "Neighbours: Na has 16 B at 2.48 to 2.87 Å [4 more B at 3.19 Å]. B1 has 4 B (2 at 1.60 and 2 at 1.75 Å). B2 has 7 B (6 at 1.75 to 1.80 and 1 at 2.11 Å). B3 has 5 B (3 at 1.60 to 1.71 and 2 at 2.11 to 2.15 Å) and 1 Na at 2.48 Å. B4 has 6 B (1 at 1.75, 1 at 1.79 and 4 at 1.82 Å) and 1 Na at 2.59 Å. B5 has 6 B at 1.76 to 1.87 Å and 2 Na at 2.70 and 2.87 Å. B6 has 6 B at 1.71 to 1.82 Å and 1 Na at 2.81 Å. The shortest Na–Na distance is 3.27 Å.", "Formation energy: −0.073 eV per atom, from bcc Na (space group Im-3m) and α-rhombohedral B (space group R-3m).", "Magnetism: no moments.", "r²SCAN had relaxed the crystal to 7.89 Å³ per atom.", "Band gap (r²SCANh): 0.41 eV, direct, at a point near k = (0, 1, 0.01). Here k is in the reciprocal axes of the conventional cell. On this structure r²SCAN has no gap."]}, "run_times": {"this_calculation": ["The learned potential PET-MAD, first guess at the structure, which DFT may not use (32 atoms): 14 s on 4 vCPUs (Intel Xeon).", "r²SCAN single point, 4 runs (32 atoms, 45 k-points): from 5 s (light settings) to 11 s on 4 vCPUs, summing to 36 s.", "r²SCAN single point, 3 runs (32 atoms): from 5 s (192 k-points) to 24 s (360 k-points) on 16 vCPUs, summing to 40 s.", "r²SCAN relaxation (32 atoms, 75 k-points, 8 steps): 5 s on 16 vCPUs (AMD EPYC).", "r²SCANh relaxation (32 atoms, 45 k-points, 6 steps): 45 s on 16 vCPUs (AMD EPYC).", "r²SCAN single point with band energies, 4 runs (32 atoms, 192 k-points): from 6 s (bands at 11 k-points) to 25 s (bands at 516 k-points) on 16 vCPUs, summing to 51 s.", "r²SCANh single point (32 atoms, 75 k-points): 19 s on 16 vCPUs (AMD EPYC).", "r²SCANh single point with band energies, 4 runs (32 atoms, 75 k-points): from 47 s to 1.8 min (both of those: bands at 11 k-points) on 16 vCPUs (Intel Xeon), summing to 5.6 min.", "Together these used 2.3 vCPU-hours."]}}